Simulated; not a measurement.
{"formula": "LaRhPdSnSb", "space_group": "P4/nmm", "property": "magnetic moments under pressure", "method": {"name": "r²SCAN, from cells of slightly less and more volume with the shape and atoms relaxed, at 0 K", "program": "dft", "known_error": "In our tests of r²SCAN on three strongly magnetic metals, the net moment's fall with pressure was within 12% of the measured one in two of them, but three times too small in YFe₂, and in 29 crystals whose d ln m/d ln V was 1 or more, another meta-GGA found no magnetic order in half, and typically differed by a factor of two in the rest."}, "notes": ["The values leave out spin–orbit coupling.", "The remaining notes are on the crystal's structure and ground state.", "The magnetic orders were compared without spin–orbit coupling, which is strong on Rh, and can change which is lowest."], "caution": "The crystal's structure or ground state is in some doubt; see the notes after the results.", "structure": {"origin_choice": 2, "cell": {"a": 4.482, "c": 11.027}, "sites": [["La", "2c", 0.25, 0.25, 0.2382], ["Rh", "2a", 0.75, 0.25, 0], ["Pd", "2c", 0.25, 0.25, 0.6367], ["Sn", "2b", 0.75, 0.25, 0.5], ["Sb", "2c", 0.25, 0.25, 0.8734]], "relaxed_in": "r²SCAN", "starting_structure": "a calculated one from the Open Quantum Materials Database"}, "values": {"log_moment_slope_with_log_volume": 2.66, "hydrostatic_bulk_modulus_GPa": 107}, "ground_state": {"method": "r²SCAN", "program": "dft", "energy_above_hull_meV_per_atom": 33, "magnetic_order": "ferromagnetic", "kind_of_order_is_decided_in_this_method": false}, "notes_on_the_results": {"notes": ["With 2% less and more volume (steps of 0.02 in ln V), and the shape and atoms relaxed, in the same magnetic order, the pressure changes by +2.26 and −2.04 GPa, which is a bulk modulus of 107 GPa. Each 1% of volume changes a by 0.39% and c by 0.21%.", "The integral of the spin density's size, which is 0.10 μB per atom, changes by −5.09% when squeezed and by +5.53% when stretched, so d ln m/d ln V is 2.66. The net moment changes by −0.024 and +0.027 μB per formula unit.", "The remaining notes are on the crystal's structure and ground state.", "The magnetic order is undecided, since the lowest states are too close to rank with confidence. DFT often gives a metal weak moments that the real one lacks, so this one's may not be real."]}, "run_times": {"this_property": ["r²SCAN relaxation in a fixed cell, 7 runs (10 atoms, 384 k-points, spin-polarised): from 17 s (4 steps) to 49 s (3 steps) on 16 vCPUs, summing to 4.2 min."]}}